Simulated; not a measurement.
{"formula": "C4H3CuI2N2", "space_group": "P2_1/c", "property": "orbital make-up of the electronic states", "method": {"name": "r²SCAN+rVV10, with Löwdin's projections of the states", "program": "our DFT code", "known_error": "In our tests on 61 crystals, our DFT code and VASP agreed within 0.05 eV on a centre and 1 point on a share nine times in ten, but another choice of orbitals often changes a share by 10 to 60% of itself, and typically moves a centre by 0.1 eV, or by 0.3 for an early metal's d and 0.7 for a metal's p."}, "notes": ["Our DFT code projects the states on free atoms' orbitals, made orthogonal by Löwdin's method, and our own script averages over energy, so counts and shares are approximate.", "A shell's centre is the mean energy of the middle 80% of its filled states, over all its element's atoms, and its marks are the means around their 10% and 90% points. Its count includes its share of the bonds, so a formally empty shell has one too.", "What a shell has below the lowest energy that is counted, as in the 2s bands of N, O and F, is left out, so its count can be short.", "Energies are from the valence-band top, and states are counted down to −12 eV. A shell may have gaps between its marks, so its centre is a mean and needn't be a level. Weight in a distant band can pull a mark far out, and the centre too.", "The shares of the highest filled and the lowest empty state are means over any states that are degenerate with them. Those within 0.3 eV can differ, since a flatter band nearby can outweigh that state.", "The rest of the states lies in shells that aren't named, such as most elements' outer s, or in no orbital, as between the atoms. Most metals' empty p shells aren't projected on, so their neighbours' counts and shares take in part of that weight.", "These states are calculated without spin–orbit coupling, which would split I 5p.", "The remaining notes are on the crystal's structure and ground state.", "r²SCAN binds monovalent Cu in halides too weakly against divalent Cu and the metal, by 0.3 to 0.5 eV for each Cu atom in our tests against measurement. So it makes the real CuCl, CuBr and CuI unstable, and halides with less Cu too stable.", "r²SCAN+rVV10 puts Cu's and Ag's filled d levels too high, so such a compound's gap is typically 0.6 to 1.1 eV too narrow, and can close."], "values": {"filled_shells": {"Cu 3d": {"electrons_per_atom": 9.7, "centre_eV": -1.24, "lower_mark_eV": -3.1, "upper_mark_eV": -0.3}, "C 2p": {"electrons_per_atom": 2.3, "centre_eV": -6.42, "lower_mark_eV": -9.7, "upper_mark_eV": -2.8}, "N 2p": {"electrons_per_atom": 3.2, "centre_eV": -6.17, "lower_mark_eV": -9.6, "upper_mark_eV": -3.1}, "H 1s": {"electrons_per_atom": 0.6, "centre_eV": -7.34, "lower_mark_eV": -9.7, "upper_mark_eV": -4.9}, "I 5p": {"electrons_per_atom": 5.2, "centre_eV": -2.57, "lower_mark_eV": -4.8, "upper_mark_eV": -0.8}}, "shares_within_0.3_eV_of_the_valence_band_top_percent": {"Cu 3d": 57, "I 5p": 28, "N 2p": 6, "C 2p": 2, "the rest": 6}, "shares_within_0.3_eV_of_the_conduction_band_bottom_percent": {"N 2p": 49, "C 2p": 36, "Cu 3d": 6, "I 5p": 4, "the rest": 5}, "shares_of_the_highest_filled_state_percent": {"Cu 3d": 54, "I 5p": 31, "N 2p": 6, "C 2p": 2, "the rest": 6}, "shares_of_the_lowest_empty_state_percent": {"N 2p": 49, "C 2p": 35, "Cu 3d": 6, "I 5p": 5, "the rest": 5}}, "structure": {"cell": {"a": 4.171, "b": 13.931, "c": 12.872, "beta": 93.82}, "sites": [["Cu", "4e", 0.0021, 0.1789, 0.1753], ["C", "4e", 0.1093, 0.6939, 0.6503], ["C", "4e", 0.1266, 0.6696, 0.547], ["C", "4e", 0.1131, 0.189, 0.5014], ["C", "4e", 0.134, 0.1647, 0.3976], ["N", "4e", 0.0157, 0.7279, 0.4689], ["N", "4e", 0.0224, 0.223, 0.3204], ["H", "4e", 0.2002, 0.6454, 0.711], ["H", "4e", 0.2304, 0.6019, 0.5251], ["H", "4e", 0.2406, 0.0974, 0.3753], ["I", "4e", 0.2793, 0.0922, 0.6182], ["I", "4e", 0.4991, 0.5575, 0.3287]], "relaxed_in": "r²SCAN+rVV10", "starting_structure": "a measured one from the Crystallography Open Database"}, "ground_state": {"method": "r²SCAN+rVV10", "program": "our DFT code", "energy_above_hull_meV_per_atom": 284, "magnetic_order": "none"}, "run_times": {"this_property": ["Our DFT code, r²SCAN+rVV10 single point with density of states (48 atoms, 54 k-points, 260-point k-mesh for the density of states): 2.8 min on 16 vCPUs (AMD EPYC)."]}}